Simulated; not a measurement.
{"material": "amorphous As₄₀S₃₅Te₂₅", "nominal_atomic_percent": {"As": 40.0, "S": 35.0, "Te": 25.0}, "how_its_cells_were_made": "A learned potential (a NEP) cooled 6 melts of about 100 atoms (starting temperature 1200 K) at 0.7 K/ps, under 0.3 GPa, and another, PET-MAD, annealed them. VASP, in r²SCAN+rVV10 without spin, then relaxed each glass's atoms and volume at 0 K. The melts were cooled under a load, which was chosen to bring six trial glasses near their measured densities. So fast a quench leaves more disorder than a real glass has, and the composition may really crystallise or unmix.", "cell": "Number 3 of 5. One cell's values scatter about the glass's.", "atoms_in_the_cell": {"As": 40, "S": 35, "Te": 25}, "structure": {"method": "A learned potential's quench, last relaxed in r²SCAN+rVV10 by our DFT code.", "cubic_cell_side_angstrom": 14.349, "positions_angstrom": {"As": [[1.34, 4.2, 11.76], [11.16, 5.5, 5.75], [9.16, 5.52, 11.34], [13.31, 3.6, 1.87], [4.87, 13.4, 13.43], [0.59, 9.83, 9.4], [1.97, 12.67, 12.11], [12.95, 7.72, 13.18], [12.95, 12.57, 2.5], [6.89, 3.47, 3.85], [0.21, 6.89, 10.39], [3.35, 13.57, 4.57], [5.64, 8.62, 10.43], [12.69, 14.18, 9.84], [4.57, 9.82, 3.65], [4.87, 4.55, 4.87], [7.65, 7.67, 13.77], [11.47, 5.07, 13.54], [8.52, 1.81, 14.17], [0.79, 0.42, 0.38], [7.67, 6.22, 6.13], [7.26, 9.78, 2.16], [11.41, 4.39, 8.78], [11.34, 9.23, 3.58], [6.03, 0.48, 2.13], [10.58, 9.88, 11.88], [3.79, 12.04, 2.69], [8.98, 11.58, 4.45], [0.76, 12.73, 7.4], [2.92, 4.83, 1.61], [6.22, 9.17, 6.9], [1.22, 7.86, 1.31], [12.85, 10.18, 1.82], [5.23, 5.93, 1.86], [0.54, 9.55, 3.05], [12.74, 13.58, 7.43], [12.43, 11.63, 12.39], [11.73, 0.7, 0.23], [7.96, 2.28, 10.69], [3.84, 10.04, 6.98]], "S": [[7.62, 8.08, 11.19], [9.18, 11.0, 2.24], [10.96, 8.67, 13.76], [3.53, 14.33, 11.82], [13.51, 0.32, 13.14], [13.04, 11.97, 10.22], [5.97, 12.6, 2.71], [11.14, 11.06, 4.97], [10.1, 0.54, 13.01], [13.01, 3.49, 13.97], [10.32, 3.68, 12.11], [13.37, 7.07, 0.94], [4.28, 0.59, 0.68], [11.33, 12.94, 0.95], [12.79, 5.55, 7.38], [7.97, 7.72, 1.86], [6.38, 3.84, 1.71], [8.36, 5.23, 4.22], [0.27, 4.66, 9.84], [3.34, 11.71, 13.66], [10.58, 6.29, 9.76], [6.84, 1.86, 12.63], [4.12, 8.71, 1.81], [2.88, 9.32, 5.12], [9.94, 4.04, 7.04], [5.81, 7.52, 8.4], [14.19, 1.5, 2.19], [1.62, 7.84, 8.88], [1.68, 6.26, 2.84], [1.57, 6.44, 12.18], [0.21, 10.51, 7.28], [7.78, 14.25, 0.8], [0.6, 12.74, 1.33], [6.28, 7.76, 5.13], [7.53, 4.45, 10.16]], "Te": [[5.43, 6.29, 13.62], [5.56, 3.17, 7.18], [6.67, 10.15, 13.83], [10.11, 5.33, 1.45], [3.12, 3.12, 3.6], [9.82, 1.02, 8.08], [13.18, 1.73, 6.78], [6.01, 11.17, 9.66], [10.82, 2.95, 2.62], [0.75, 1.08, 10.22], [3.59, 4.71, 8.41], [0.81, 12.97, 4.81], [9.24, 14.21, 4.18], [9.82, 7.73, 6.32], [6.05, 1.08, 9.32], [9.25, 13.41, 10.07], [7.7, 0.41, 6.45], [4.58, 12.59, 6.61], [2.71, 11.39, 9.92], [3.81, 3.55, 10.84], [8.93, 11.58, 13.08], [8.65, 11.13, 8.69], [13.45, 8.13, 4.73], [0.06, 10.01, 12.99], [1.45, 1.65, 7.6]]}}, "density": {"method": "The volume that VASP's r²SCAN+rVV10 gave after the learned potential's quench.", "known_error": "It was about 4% under the measured density in 32 chalcogenide glasses and films.", "g_per_cm3": 4.11}, "thermal_conductivity": {"method": "Calculated by the harmonic theory of Allen and Feldman, in r²SCAN+rVV10 without spin, by our plane-wave PAW DFT code. That relaxed the cell's atoms again at its volume, to 0.003 eV/Å, and found its force constants by perturbation theory, at 300 eV and Γ. They were interpolated to 4×4×4 wavevectors. The long-ranged forces of the Born charges are left out in this cell, where the filled and empty levels at that k-point, which may be a defect's, lie within 0.5 eV, and the levels there are smeared by 0.05 eV. A mode's diffusivity sums its couplings to the others by the heat flux, and we gave that sum's delta function a Gaussian's standard deviation of 0.45 meV, which is four spacings of the lower half of the modes. The modes have Bose–Einstein statistics, and the structure is frozen at every temperature. Anharmonicity, the long free paths of sound waves, any electrons' heat and a film's interfaces are left out.", "known_error": "It usually reads low, and it failed its check on changes. For about 35 chalcogenide glasses and films at room temperature, it gave a median of about 0.75 of the measured value, and 0.6 to 1.15 for eight in ten. Most bulk selenides read about 0.7, as did Ge₂Sb₂Te₅, the best-measured film, while one laboratory's films and two Te-rich glasses mostly read high. It followed the changes among bulk Ge–Ga–Se glasses, but among like tellurides it did worse than assuming none. Other temperatures are unchecked, and many such glasses soften or crystallise below 600 K.", "at_300_k_w_per_m_k": 0.137, "along_x_y_and_z_at_300_k_w_per_m_k": [0.135, 0.135, 0.141], "by_temperature_w_per_m_k": {"100 K": 0.123, "150 K": 0.13, "200 K": 0.134, "250 K": 0.136, "300 K": 0.137, "400 K": 0.138, "500 K": 0.138, "600 K": 0.139}}, "notes_on_the_results": {"remarks": ["One melt gave no relaxation. The relaxation stalled."]}, "run_times": ["r²SCAN+rVV10 relaxation, perturbation theory and Allen–Feldman sums in our DFT code (100 atoms): 579 s on 16 vCPUs (AMD EPYC)."]}